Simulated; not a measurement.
{"formula": "Mg14MnSn", "space_group": "Amm2", "property": "magnetic moments under pressure", "method": {"name": "r²SCAN, from cells of slightly less and more volume with the shape and atoms relaxed, at 0 K", "program": "dft", "known_error": "In our tests of r²SCAN on three strongly magnetic metals, the net moment's fall with pressure was within 12% of the measured one in two of them, but three times too small in YFe₂, and in 29 crystals whose d ln m/d ln V was 1 or more, another meta-GGA found no magnetic order in half, and typically differed by a factor of two in the rest."}, "notes": ["The values leave out spin–orbit coupling.", "The remaining notes are on the crystal's structure and ground state.", "r²SCAN can give a metal moments that are too large, or that the real one lacks, and can choose the wrong order."], "caution": "The crystal's structure or ground state is in some doubt; see the notes after the results.", "values": {"log_moment_slope_with_log_volume": 0.28, "hydrostatic_bulk_modulus_GPa": 42.1}, "structure": {"cell": {"a": 10.233, "b": 6.275, "c": 10.949}, "sites": [["Mg", "2a", 0, 0, 0], ["Mg", "2a", 0, 0, 0.4997], ["Mg", "4c", 0.249, 0, 0.6669], ["Mg", "4c", 0.2535, 0, 0.1637], ["Mg", "4d", 0, 0.2494, 0.2511], ["Mg", "4e", 0.5, 0.2509, 0.7488], ["Mg", "8f", 0.2555, 0.2454, 0.9168], ["Mn", "2b", 0.5, 0, 0.0021], ["Sn", "2b", 0.5, 0, 0.5015]], "relaxed_in": "r²SCAN", "starting_structure": "a calculated one from the Alexandria database"}, "ground_state": {"method": "r²SCAN", "program": "dft", "energy_above_hull_meV_per_atom": 48, "magnetic_order": "antiferromagnetic", "kind_of_order_is_decided_in_this_method": false}, "notes_on_the_results": {"notes": ["With 2% less and more volume (steps of 0.02 in ln V), and the shape and atoms relaxed, in the same magnetic order, the pressure changes by +0.87 and −0.81 GPa, which is a bulk modulus of 42.1 GPa. Each 1% of volume changes a by 0.34%, b by 0.33% and c by 0.32%.", "The integral of the spin density's size, which is 0.33 μB per atom, changes by −0.56% when squeezed and by +0.54% when stretched, so d ln m/d ln V is 0.28.", "The remaining notes are on the crystal's structure and ground state.", "The magnetic order is undecided, since the lowest states are too close to rank with confidence."]}, "run_times": {"this_property": ["r²SCAN relaxation in a fixed cell, 8 runs (32 atoms, 128 k-points, spin-polarised): from 84 s (1 step) to 4.3 min (3 steps) on 16 vCPUs (Intel Xeon), summing to 21 min."]}}